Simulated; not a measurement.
{"series": "W adatoms on Cu(111), with a pseudomorphic cap beneath them", "what_changes": "the cap", "about": "These values are gathered from the members' own records, and the series may have further members that aren't given here. A pair of members is compared in the methods that have both. The methods disagree on it if two put it in opposite orders, each by more than any stated margin, and it's otherwise too close to tell if one is within that margin. Signs are counted likewise. A percentage is null where the mean size is within the margin. Agreement between methods doesn't show that they're right.", "quantities": [{"quantity": "barrier for hopping, in the easiest direction, in eV", "methods_and_checks": [{"for": ["none"], "about": "Plane-wave PAW in the DFT code. Sites and paths were searched on a learned potential that was corrected to each member's first method, and were converged in every semilocal one, while any hybrid's values are single points. A barrier for hopping is the highest saddle on the lowest route that was found from the adatom's lowest site to a copy of it, less that site's energy. On flat faces, mostly of metals, r²SCAN+rVV10's barriers have a median error of 26% against 87 measurements, which misses our mark of 20%."}, {"for": ["1 Zn layer", "2 Zn layers", "1 Rh layer", "1 Ir layer"], "about": "Plane-wave PAW in the DFT code. Sites and paths were searched on a learned potential that was corrected to each member's first method, and were converged in every semilocal one, while any hybrid's values are single points. A barrier for hopping is the highest saddle on the lowest route that was found from the adatom's lowest site to a copy of it, less that site's energy. On flat faces, mostly of metals, r²SCAN+rVV10's barriers have a median error of 26% against 87 measurements, which misses our mark of 20%. No strained, capped, alloyed or partly covered metal was among them."}], "members": [{"member": "none", "r²SCAN+rVV10": 0.017, "PBEsol": 0.026, "RPBE": 0.013}, {"member": "1 Zn layer", "note": "Its own record lists a doubt, and the adatom is only metastable on the surface. A rearranged structure has an adsorption energy of -3.53 eV in r²SCAN+rVV10.", "r²SCAN+rVV10": 0.451, "PBEsol": 0.501, "RPBE": 0.642}, {"member": "2 Zn layers", "note": "Its own record lists a doubt, and the adatom is only metastable on the surface. A rearranged structure has an adsorption energy of -2.95 eV in r²SCAN+rVV10.", "r²SCAN+rVV10": 0.74, "PBEsol": 0.959, "RPBE": 0.907}, {"member": "1 Rh layer", "note": "Its own record lists a doubt.", "PBEsol": 0.292, "r²SCAN+rVV10": 0.254, "RPBE": 0.287}, {"member": "1 Ir layer", "note": "Its own record lists a doubt, and the adatom is only metastable on the surface. In r²SCAN+rVV10 its slab has a lower, reconstructed top layer, from which any adsorption energy counts.", "r²SCAN+rVV10": 0.469, "PBEsol": 0.554, "RPBE": 0.524}], "agreement": {"margin": 0.02, "all methods": {"on_each_member's_sign": {"agree": 4, "disagree": 0, "too_close_to_tell": 1}, "on_each_pair's_order": {"agree": 9, "disagree": 1}}, "PBEsol against r²SCAN+rVV10": {"on_each_member's_sign": {"agree": 4, "disagree": 0, "too_close_to_tell": 1}, "on_each_pair's_order": {"agree": 9, "disagree": 0, "too_close_to_tell": 1}, "mean_difference": 0.0802, "mean_absolute_difference_as_percent_of_the_mean_size": 20.8, "mean_absolute_difference_in_changes_between_members_as_percent_of_their_mean_size": 28.1}, "RPBE against r²SCAN+rVV10": {"on_each_member's_sign": {"agree": 4, "disagree": 0, "too_close_to_tell": 1}, "on_each_pair's_order": {"agree": 9, "disagree": 0, "too_close_to_tell": 1}, "mean_difference": 0.0884, "mean_absolute_difference_as_percent_of_the_mean_size": 23.3, "mean_absolute_difference_in_changes_between_members_as_percent_of_their_mean_size": 31.5}}}, {"quantity": "adsorption energy, in eV", "methods_and_checks": ["Plane-wave PAW in the DFT code. Sites and paths were searched on a learned potential that was corrected to each member's first method, and were converged in every semilocal one, while any hybrid's values are single points. An adsorption energy is from the clean slab and the free atom, and is negative where the atom binds. Against 26 measured adsorption energies of metal atoms, nearly all on metals, r²SCAN+rVV10's median error is 26% (0.53 eV; always guessing the measured median gives 15%), and it binds too strongly in 21. That misses our mark of 10%."], "members": [{"member": "none", "r²SCAN+rVV10": -3.137, "PBEsol": -3.582, "RPBE": -2.616}, {"member": "1 Al layer", "note": "Its own record lists a doubt, and the adatom is only metastable on the surface. A rearranged structure has an adsorption energy of -7.40 eV in r²SCAN+rVV10.", "r²SCAN+rVV10": -4.848, "PBEsol": -5.928, "RPBE": -4.242}, {"member": "1 Zn layer", "note": "Its own record lists a doubt, and the adatom is only metastable on the surface. A rearranged structure has an adsorption energy of -3.53 eV in r²SCAN+rVV10.", "r²SCAN+rVV10": -3.156, "PBEsol": -3.982, "RPBE": -3.227}, {"member": "2 Zn layers", "note": "Its own record lists a doubt, and the adatom is only metastable on the surface. A rearranged structure has an adsorption energy of -2.95 eV in r²SCAN+rVV10.", "r²SCAN+rVV10": -2.841, "PBEsol": -3.627, "RPBE": -2.74}, {"member": "1 Ru layer", "note": "Its own record lists a doubt, and the adatom is only metastable on the surface. A rearranged structure has an adsorption energy of -8.61 eV in PBEsol. In PBEsol and r²SCAN+rVV10 its slab has a lower, reconstructed top layer, from which any adsorption energy counts.", "PBEsol": -8.348, "r²SCAN+rVV10": -7.265, "RPBE": -7.015}, {"member": "2 Ru layers", "note": "Its own record lists a doubt. In PBEsol, r²SCAN+rVV10 and RPBE its slab has a lower, reconstructed top layer, from which any adsorption energy counts.", "PBEsol": -7.317, "r²SCAN+rVV10": -6.486, "RPBE": -5.829}, {"member": "1 Rh layer", "note": "Its own record lists a doubt.", "PBEsol": -6.778, "r²SCAN+rVV10": -5.786, "RPBE": -5.638}, {"member": "2 Rh layers", "note": "Its own record lists a doubt, and the adatom is only metastable on the surface. A rearranged structure has an adsorption energy of -8.92 eV in r²SCAN+rVV10. In r²SCAN+rVV10 its slab has a lower, reconstructed top layer, from which any adsorption energy counts.", "r²SCAN+rVV10": -7.202, "PBEsol": -8.05, "RPBE": -5.5}, {"member": "1 Ir layer", "note": "Its own record lists a doubt, and the adatom is only metastable on the surface. In r²SCAN+rVV10 its slab has a lower, reconstructed top layer, from which any adsorption energy counts.", "r²SCAN+rVV10": -6.463, "PBEsol": -7.285, "RPBE": -6.112}], "agreement": {"margin": 0.02, "all methods": {"on_each_member's_sign": {"agree": 9, "disagree": 0}, "on_each_pair's_order": {"agree": 30, "disagree": 5, "too_close_to_tell": 1}}, "PBEsol against r²SCAN+rVV10": {"on_each_member's_sign": {"agree": 9, "disagree": 0}, "on_each_pair's_order": {"agree": 34, "disagree": 1, "too_close_to_tell": 1}, "mean_difference": -0.857, "mean_absolute_difference_as_percent_of_the_mean_size": 16.3, "mean_absolute_difference_in_changes_between_members_as_percent_of_their_mean_size": 9.9}, "RPBE against r²SCAN+rVV10": {"on_each_member's_sign": {"agree": 9, "disagree": 0}, "on_each_pair's_order": {"agree": 30, "disagree": 5, "too_close_to_tell": 1}, "mean_difference": 0.474, "mean_absolute_difference_as_percent_of_the_mean_size": 9.3, "mean_absolute_difference_in_changes_between_members_as_percent_of_their_mean_size": 26.1}}}, {"quantity": "barrier for exchange with a surface atom, in eV", "methods_and_checks": ["Plane-wave PAW in the DFT code. Sites and paths were searched on a learned potential that was corrected to each member's first method, and were converged in every semilocal one, while any hybrid's values are single points. In an exchange the adatom takes a surface atom's place, and that atom becomes the adatom. On flat faces, mostly of metals, r²SCAN+rVV10's barriers have a median error of 26% against 87 measurements, which misses our mark of 20%. No strained, capped, alloyed or partly covered metal was among them."], "members": [{"member": "1 Zn layer", "note": "Its own record lists a doubt, and the adatom is only metastable on the surface. A rearranged structure has an adsorption energy of -3.53 eV in r²SCAN+rVV10.", "r²SCAN+rVV10": 0.873, "PBEsol": 1.028}, {"member": "1 Rh layer", "note": "Its own record lists a doubt.", "PBEsol": 0.876, "r²SCAN+rVV10": 0.597, "RPBE": 0.893}, {"member": "1 Ir layer", "note": "Its own record lists a doubt, and the adatom is only metastable on the surface. In r²SCAN+rVV10 its slab has a lower, reconstructed top layer, from which any adsorption energy counts.", "r²SCAN+rVV10": 0.635, "PBEsol": 0.85, "RPBE": 1.243}], "agreement": {"margin": 0.02, "all methods": {"on_each_member's_sign": {"agree": 3, "disagree": 0}, "on_each_pair's_order": {"agree": 2, "disagree": 1}}, "PBEsol against r²SCAN+rVV10": {"on_each_member's_sign": {"agree": 3, "disagree": 0}, "on_each_pair's_order": {"agree": 2, "disagree": 1}, "mean_difference": 0.216, "mean_absolute_difference_as_percent_of_the_mean_size": 30.8, "mean_absolute_difference_in_changes_between_members_as_percent_of_their_mean_size": 44.9}, "RPBE against r²SCAN+rVV10": {"on_each_member's_sign": {"agree": 2, "disagree": 0}, "on_each_pair's_order": {"agree": 1, "disagree": 0}, "mean_difference": 0.452, "mean_absolute_difference_as_percent_of_the_mean_size": 73.4, "mean_absolute_difference_in_changes_between_members_as_percent_of_their_mean_size": 821.1}}}]}